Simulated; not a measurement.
{"formula": "C6H12Cl4N2O2Sn", "space_group": "P-1", "property": "band gap", "method": {"name": "HSE06, without phonons or spin–orbit coupling, but for the values that name the coupling", "program": "dft", "known_error": "In our tests on crystals of molecules or rare-gas atoms, HSE06's gap was 2 to 4.6 eV narrower than our G₀W₀'s and 3.8 narrower than one measured band gap, though 0.3 above one edge of absorption."}, "notes": ["HSE06's band edges were sought on its k-mesh, at points where the ground state's bands lie at or near their edges, and where its own levels pointed to a narrower gap. So a place that symmetry doesn't fix is usually taken from those bands, and is only rough.", "The change that spin–orbit coupling makes to the gap is from HSE06 made self-consistent with it.", "If this is a halide perovskite, its gap with the coupling is far too narrow: in our tests by 0.5 eV with germanium, and in static cubic cells by 1.1 to 2.1 with tin and 1.5 with lead.", "Coordinates of k are in the reciprocal axes of the conventional cell."], "structure": {"cell": {"a": 7.247, "b": 9.042, "c": 10.298, "alpha": 91.74, "beta": 104.95, "gamma": 97.28}, "sites": [["N", "2i", 0.0429, 0.3521, 0.2512], ["N", "2i", 0.3237, 0.0259, 0.6103], ["H", "2i", 0.0125, 0.2397, 0.2522], ["H", "2i", 0.0596, 0.5901, 0.8024], ["H", "2i", 0.2101, 0.0115, 0.6515], ["H", "2i", 0.2482, 0.8801, 0.0369], ["H", "2i", 0.2772, 0.687, 0.0312], ["H", "2i", 0.3069, 0.2099, 0.3714], ["H", "2i", 0.315, 0.9757, 0.5188], ["H", "2i", 0.3331, 0.6968, 0.5849], ["H", "2i", 0.397, 0.3659, 0.4877], ["H", "2i", 0.3954, 0.5332, 0.6671], ["H", "2i", 0.4052, 0.104, 0.8629], ["H", "2i", 0.4315, 0.2779, 0.7965], ["Sn", "2i", 0.1104, 0.7475, 0.2262], ["C", "2i", 0.2195, 0.4191, 0.3042], ["C", "2i", 0.2969, 0.7878, 0.0963], ["C", "2i", 0.3665, 0.328, 0.3811], ["C", "2i", 0.4445, 0.6503, 0.6575], ["C", "2i", 0.5017, 0.8243, 0.1845], ["C", "2i", 0.4862, 0.1046, 0.6789], ["O", "2i", 0.2706, 0.5568, 0.2977], ["O", "2i", 0.3705, 0.8752, 0.3711], ["Cl", "2i", 0.0109, 0.2879, 0.5792], ["Cl", "2i", 0.0192, 0.0081, 0.8022], ["Cl", "2i", 0.1754, 0.3987, 0.9217], ["Cl", "2i", 0.4678, 0.745, 0.8186]], "relaxed_in": "r²SCAN+rVV10", "starting_structure": "a measured one from the Crystallography Open Database"}, "values": {"band_gap_eV": 5.16, "gap_type": "indirect", "valence_top_at": "zone-boundary point k = (0.5, 0, 0)", "conduction_bottom_at": "Γ", "least_direct_gap_eV": 5.3, "least_direct_gap_at": "near k = (−0.37, 0.06, 0.28)", "band_gap_with_spin_orbit_eV": 5.15, "least_direct_gap_with_spin_orbit_eV": 5.3}, "ground_state": {"method": "r²SCAN+rVV10", "program": "dft", "energy_above_hull_meV_per_atom": 160, "band_gap_eV": 4.31, "band_gap_with_spin_orbit_eV": 4.31, "magnetic_order": "none"}, "run_times": {"this_property": ["HSE06 single point with band energies (54 atoms, 12 k-points, bands at 7 k-points): 39 s on 32 vCPUs (Intel Xeon).", "HSE06 single point with band energies (54 atoms, 8 k-points, bands at 2 k-points): 36 s on 16 vCPUs (Intel Xeon).", "HSE06+SOC single point with band energies (54 atoms, 8 k-points, bands at 2 k-points): 2.6 min on 32 vCPUs (Intel Xeon).", "Together these used 1.9 vCPU-hours."]}}